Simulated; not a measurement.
{"material": "amorphous Si₈₇Ge₇Al₆ oxide", "family": "silicate glasses and oxynitrides", "design": {"base": "Si", "second": "Al", "second_percent": 6, "third": "Ge", "third_percent": 7, "fourth": null, "fourth_percent": 0, "nitrogen": 0}, "nominal_atomic_percent": {"Al": 2.02, "Ge": 2.36, "O": 66.33, "Si": 29.29}, "method": "One cell of this glass, which learned potentials quenched from the melt and DFT then relaxed. One cell's values scatter about the glass's. Springs kept the hot anions from pairing. So fast a quench leaves more disorder than a real glass has, and the composition may really crystallise or unmix. VASP then calculated the cells in r²SCAN+rVV10 at one k-point, without spin. A cell counts as relaxed if no force is over 0.15 eV/Å. A learned potential proposes how the ions follow a strain or a field, and directions in which it slides are pinned. That can leave one cell's modulus a fifth too high. The moduli are Voigt's averages, an upper bound. Neighbours are counted within 1.32 times the cation's usual distance to its three nearest anions, and their means are over the cations. The mean bond length averages each kind of bond's median. The formation energy is from the elements' crystals and molecules, whose runs had their own cutoff and k-meshes, with no correction. The electrons' responses are plain r²SCAN's. The spectrum is of independent electrons on a finer mesh, with the empty bands raised by HSE06's shift. Tauc's line is fitted where α is 30,000 to 200,000 per cm, and no gap is given where it ends well below the cells' lowest transitions. The index is at 633 nm, from ε∞ in a finite field, with that spectrum's dispersion.", "check_against_measurements": {"summary": "Against measurements on dense films and bulk glasses of oxides and oxynitrides, this method's mean error, and its root-mean-square error in a change, were: density 1% low and 5% (45 cases); Young's modulus 18% low and 21% (29 cases); index 1% high and 3% (34 cases); dielectric constant κ 3% low and 37% (76 cases); Tauc gap 13% low and 23% (31 cases, and 1 with no value). Over amorphous materials of all sorts, they were 1% high and 2% for 50 bond lengths, and 1% high and 13% for 53 coordination numbers. No formation energy or thermal conductivity was compared.", "properties": {"density": {"bar": "met", "least_change_taken_as_resolved": "12%"}, "Young's modulus": {"bar": "missed, with an error in a change of 21% (23% among films), against a bar of 11% and 64% for predicting no change", "least_change_taken_as_resolved": "26%"}, "refractive index": {"bar": "missed, with an error in a change of 4.1% among films, against a bar of 3.5% and 19% for predicting no change", "least_change_taken_as_resolved": "7%"}, "dielectric constant κ": {"bar": "missed, with an error in a change of 37% (45% among films), against a bar of 15% and 90% for predicting no change", "least_change_taken_as_resolved": "45%"}, "Tauc gap": {"bar": "missed, with an error in a change of 23%, against a bar of 9% and 39% for predicting no change", "least_change_taken_as_resolved": "26%"}, "mean bond length": {"bar": "missed, with an error in a change of 2.7% among films, against a bar of 2% and 22% for predicting no change", "least_change_taken_as_resolved": "4%"}, "mean coordination number": {"bar": "missed, with an error in a change of 13% (15% among films), against a bar of 10% and 69% for predicting no change", "least_change_taken_as_resolved": "17%"}}}, "atoms_in_the_cell": {"Al": 2, "Ge": 2, "O": 65, "Si": 29}, "density_g_per_cm3": 2.192, "youngs_modulus_gpa": 63.927, "mean_coordination": 4.0, "mean_bond_length_angstrom": 1.633, "formation_energy_ev_per_atom": -2.907, "static_dielectric_constant": 3.699, "refractive_index": 1.448, "tauc_gap_ev": 6.473, "bulk_modulus_gpa": 37.519, "shear_modulus_gpa": 26.285, "electronic_dielectric_constant": 2.076, "hse06_gap_between_levels_at_gamma_ev": 6.713, "failures": [], "structure_from_the_learned_potential": {"cubic_cell_side_angstrom": 11.605, "positions_angstrom": {"Al": [[5.657, 6.9, 8.131], [3.693, 8.356, 7.2]], "Ge": [[2.536, 10.946, 8.239], [9.283, 8.77, 1.618]], "O": [[7.618, 11.383, 11.463], [9.498, 7.046, 1.717], [8.642, 9.648, 2.957], [9.847, 11.113, 8.969], [1.511, 5.208, 7.984], [4.884, 5.446, 2.73], [10.3, 6.23, 5.626], [10.986, 8.227, 3.876], [10.719, 4.258, 7.3], [6.445, 1.276, 5.529], [7.077, 10.636, 8.427], [8.613, 2.257, 0.052], [8.089, 8.913, 0.313], [4.541, 7.935, 1.962], [7.888, 1.29, 9.371], [5.297, 8.707, 8.028], [6.16, 6.292, 6.618], [6.082, 1.851, 11.36], [8.601, 0.581, 6.949], [8.843, 1.37, 4.478], [9.935, 0.512, 1.533], [4.065, 9.967, 3.323], [10.807, 9.554, 1.391], [5.842, 3.718, 6.311], [6.514, 4.314, 10.774], [3.753, 6.754, 8.061], [2.039, 0.749, 4.366], [5.256, 2.999, 3.851], [6.114, 6.447, 0.569], [11.381, 10.907, 4.452], [8.58, 8.162, 5.146], [9.48, 2.913, 2.427], [10.722, 4.948, 0.632], [10.958, 6.501, 8.671], [8.267, 4.775, 6.513], [1.109, 11.31, 9.172], [6.908, 4.963, 4.266], [11.388, 9.082, 9.421], [7.623, 10.638, 5.1], [11.512, 4.147, 9.824], [6.503, 6.611, 9.551], [10.907, 7.262, 11.144], [1.636, 4.12, 0.206], [2.195, 0.627, 7.101], [3.755, 10.873, 5.65], [11.198, 2.485, 0.341], [11.385, 1.819, 3.802], [6.358, 8.722, 3.748], [6.5, 3.696, 1.731], [3.43, 6.033, 0.652], [0.781, 11.575, 2.105], [8.54, 5.966, 11.108], [11.089, 8.816, 6.139], [3.273, 4.995, 9.909], [4.277, 11.002, 8.812], [5.983, 10.084, 1.478], [10.002, 3.747, 4.837], [2.382, 9.305, 7.731], [4.22, 3.555, 0.32], [5.887, 9.63, 10.489], [3.939, 8.293, 5.511], [11.317, 11.209, 11.16], [1.789, 9.334, 4.549], [1.631, 7.138, 9.738], [3.935, 1.955, 5.783]], "Si": [[6.941, 5.874, 10.891], [6.778, 4.996, 5.916], [7.541, 1.297, 10.944], [9.907, 2.446, 3.917], [10.154, 7.768, 5.24], [6.877, 9.982, 0.134], [5.389, 2.477, 5.378], [9.815, 2.068, 1.093], [5.927, 4.285, 3.14], [0.204, 9.377, 4.746], [9.804, 4.752, 6.06], [9.885, 6.286, 0.333], [11.145, 11.107, 1.141], [3.384, 9.576, 4.73], [2.536, 6.038, 8.928], [0.028, 7.539, 9.732], [4.762, 6.447, 1.468], [5.279, 9.189, 2.619], [0.616, 0.458, 3.662], [8.385, 0.048, 8.45], [7.891, 0.569, 5.501], [2.969, 0.688, 5.687], [5.63, 10.067, 8.942], [11.557, 4.998, 8.441], [0.081, 3.932, 11.426], [11.293, 10.681, 9.639], [7.783, 9.28, 4.266], [5.831, 3.357, 0.277], [3.117, 4.65, 11.489]]}}, "structure_relaxed_by_dft": {"cubic_cell_side_angstrom": 11.588, "positions_angstrom": {"Al": [[5.651, 6.898, 8.118], [3.686, 8.335, 7.186]], "Ge": [[2.52, 10.923, 8.222], [9.272, 8.747, 1.617]], "O": [[7.629, 11.361, 11.424], [9.471, 7.019, 1.73], [8.636, 9.629, 2.956], [9.819, 11.092, 8.951], [1.51, 5.196, 7.962], [4.888, 5.449, 2.725], [10.292, 6.22, 5.633], [10.967, 8.211, 3.873], [10.7, 4.233, 7.297], [6.43, 1.281, 5.525], [7.058, 10.63, 8.398], [8.61, 2.254, 0.038], [8.078, 8.89, 0.309], [4.537, 7.94, 1.944], [7.864, 1.302, 9.338], [5.282, 8.695, 8.017], [6.152, 6.305, 6.6], [6.076, 1.837, 11.35], [8.596, 0.594, 6.925], [8.82, 1.37, 4.451], [9.908, 0.504, 1.543], [4.057, 9.97, 3.316], [10.796, 9.531, 1.39], [5.828, 3.727, 6.309], [6.501, 4.302, 10.749], [3.754, 6.74, 8.053], [2.041, 0.745, 4.351], [5.247, 3.006, 3.849], [6.121, 6.437, 0.571], [11.36, 10.896, 4.447], [8.562, 8.146, 5.145], [9.462, 2.919, 2.415], [10.706, 4.922, 0.648], [10.939, 6.485, 8.661], [8.253, 4.774, 6.521], [1.101, 11.285, 9.165], [6.914, 4.954, 4.262], [11.36, 9.063, 9.417], [7.605, 10.626, 5.088], [11.503, 4.138, 9.821], [6.498, 6.608, 9.536], [10.899, 7.239, 11.144], [1.638, 4.119, 0.221], [2.163, 0.616, 7.077], [3.758, 10.861, 5.649], [11.195, 2.461, 0.35], [11.366, 1.823, 3.793], [6.343, 8.71, 3.738], [6.51, 3.694, 1.728], [3.435, 6.033, 0.643], [0.779, 11.554, 2.1], [8.539, 5.944, 11.088], [11.067, 8.811, 6.139], [3.274, 4.972, 9.893], [4.258, 10.989, 8.794], [5.985, 10.089, 1.474], [9.975, 3.747, 4.83], [2.368, 9.281, 7.708], [4.22, 3.551, 0.338], [5.879, 9.619, 10.469], [3.933, 8.277, 5.497], [11.277, 11.198, 11.142], [1.785, 9.33, 4.544], [1.631, 7.113, 9.73], [3.923, 1.96, 5.787]], "Si": [[6.941, 5.861, 10.87], [6.77, 5.0, 5.911], [7.535, 1.295, 10.917], [9.887, 2.451, 3.905], [10.137, 7.755, 5.242], [6.875, 9.969, 0.127], [5.375, 2.485, 5.378], [9.801, 2.06, 1.091], [5.929, 4.285, 3.133], [0.2, 9.366, 4.742], [9.789, 4.743, 6.061], [9.874, 6.263, 0.347], [11.123, 11.088, 1.14], [3.381, 9.565, 4.723], [2.539, 6.016, 8.913], [0.028, 7.522, 9.727], [4.763, 6.449, 1.462], [5.272, 9.192, 2.609], [0.614, 0.462, 3.653], [8.369, 0.058, 8.424], [7.875, 0.575, 5.483], [2.962, 0.691, 5.678], [5.616, 10.059, 8.922], [11.54, 4.981, 8.433], [0.087, 3.914, 11.422], [11.262, 10.663, 9.624], [7.769, 9.264, 4.261], [5.829, 3.346, 0.279], [3.119, 4.641, 11.477]]}}, "run_times": ["melt and quench on the learned potential PET-MAD-S 1.6 (with VASP's single points, to correct its pressure), 6 runs (98 to 101 atoms): 3,174 to 8,170 s each on 4 vCPUs (AMD EPYC, Intel Xeon).", "r²SCAN+rVV10 relaxation in VASP, 6 runs (98 to 101 atoms): 516 to 786 s each on 16 vCPUs (AMD EPYC, Intel Xeon).", "r²SCAN response to a field in VASP, 4 runs (98 to 101 atoms): 1,620 to 2,289 s each on 16 vCPUs (AMD EPYC).", "r²SCAN response to a field in VASP (again, by damped steps, as the Born charges had missed their sum rule), 4 runs (98 to 101 atoms): 1,505 to 3,123 s each on 16 vCPUs (AMD EPYC, Intel Xeon).", "r²SCAN+rVV10 force constants in VASP, 4 runs (98 to 101 atoms): 1,003 to 2,159 s each on 16 vCPUs (AMD EPYC, Intel Xeon).", "r²SCAN+rVV10 elastic constants in VASP, 6 runs (98 to 101 atoms): 1,408 to 2,222 s each on 16 vCPUs (AMD EPYC, Intel Xeon).", "HSE06 levels in VASP, 4 runs (98 to 101 atoms): 197 to 298 s each on 16 vCPUs (AMD EPYC, Intel Xeon).", "r²SCAN optical spectrum in VASP, 4 runs (98 to 101 atoms): 548 to 742 s each on 16 vCPUs (AMD EPYC, Intel Xeon)."]}